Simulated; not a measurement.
{"fragment": "Ru(C6H6)(chd)", "formula": "RuC12H14", "covered_by": "CO*, 12 in the cell, or 7.5 a nm²", "abbreviations": {"chd": "1,3-cyclohexadiene, C6H8", "C6H6": "benzene, C6H6"}, "face": "Ru(0001)", "about": "Part of a network of reactions for the thermal atomic layer deposition of Ru on itself. The slab was cut from the crystal at rev-vdW-DF2's lattice (a = 2.711, c = 4.276 Å), and is 6.4 Å thick, with its lowest 50% of atoms held. In rev-vdW-DF2's tests of this slab with Cl, CO and an adatom, a finer k-mesh than the energies' moved an energy of adsorption by up to 0.01 eV (0.5%), a wider cell (where the site was the same) by 0.01 eV (0.6%), and more held layers by 0.07 eV (3.3%), where the percentages are of those energies' mean size.", "method": "Plane-wave PAW DFT in our DFT code. rev-vdW-DF2 made the structures and vibrations, from starts that learned potentials proposed, and r²SCAN+rVV10, optB88-vdW and RPBE are single points on those structures. optB88-vdW is close kin to rev-vdW-DF2, so their agreement shows little. RPBE has no dispersion, so it binds large fragments too weakly, to the slab and to each other. A star marks what is adsorbed. Energies are electronic, with no zero-point energy unless they say so. PET-MAD ran with D3 dispersion. The slab is Ru100, with its lowest 50 atoms held, in a cell of 1.59 nm² by 27.5 Å, with a dipole correction. Its k-mesh is 2×2 shifted for structures and 3×3 shifted for energies, which are extrapolated from a Gaussian smearing of 0.2 eV. Each energy had a search for lower electronic states. rev-vdW-DF2's also tested for a magnet, and the other methods have spin only where it found one. In a bond or a structure the slab's atoms are marked (s) and the layer's (l), and z is from the slab's highest atom under the layer alone. Atoms count as bonded within 1.22 times the sum of their covalent radii plus 0.1 Å, and hollows of different stacking aren't told apart. Wavenumbers are with the slab held still, so by the reduced mass the stretch of a bond to one of its atoms is too low, by up to about half where that atom is much the lighter. The layer is held still too, so the stretch of a heavy atom's bond to one of its light atoms can be several times too low. The layer's copies are spectators, and whatever the equation names is added to them. Every structure has that same count, which stay whole on the slab but are arranged anew, and its energy is taken against the layer alone, as its own search arranged it, which needn't be the lowest way. What is added can squeeze the spectators into the rest of a small cell, which can cost more than on a wide face at this coverage. Only a metal atom that is added, bare or in a complex, may bond to spectators, and not if one of its ligands is their like. Any other bond to one counts as another species, and so as another step. Whether such a layer would form, or last at a process's temperature, isn't tested here.", "the_layer_alone_in_rev-vdW-DF2": {"copies_by_their_bonds": {"C to 1 Ru": 9, "C to 3 Ru": 3}}, "known_errors": ["Against 9 binding energies of H, O and small molecules on Ru, Rh and Ir, derived from measurements, the mean absolute error was 0.33 eV (29% of the mean size) in rev-vdW-DF2, 0.49 (43%) in r²SCAN+rVV10, 0.33 (29%) in optB88-vdW and 0.29 (25%) in RPBE. In rev-vdW-DF2, all of them were too strong. RPBE's error is mostly that of NH₃ and two alkanes, which it binds too weakly or not at all. In rev-vdW-DF2, 7 differences between them of over 0.2 eV (0.61 on average) were 25% off, and 100% had the right sign. So rev-vdW-DF2 missed our pass mark (0.2 eV and 25%, with differences under 50% off and 85% right in sign). Trends between faces are barely tested. No measured case had a halogen, a precursor or a large ligand, or was on Mo or a compound.", "In all 26 whole reactions that were checked against tabulated enthalpies (of metal halides, carbonyls and RuO₄), all four methods put the way from the gaseous precursor to the film too far uphill, by a mean 1.6 to 1.9 eV a molecule (47% to 57% of the mean size). Their spread doesn't show this error, and how it's shared among the steps is unknown.", "That check is of clean faces. Among spectators only two values were checked, water's binding among O on Ru and CO's barrier to burning among O on Rh (with 0.44 of a layer, against the measured 0.5), and the mean absolute error was 0.18 eV (20% of the mean size) in rev-vdW-DF2, 0.33 (37%) in r²SCAN+rVV10, 0.18 (21%) in optB88-vdW and 0.27 (30%) in RPBE. These are too few for a pass.", "A lower arrangement may exist. A fragment that is no step's reactant has seldom had such a start.", "Of 161 random states and tops on covered faces, a search twice as long from another seed found one lower by over 0.1 eV for 29 (18%), by 1.12 eV at most, and only a higher one for 25. It found one for 1 of the 2 that had none.", "In 14 random cases with no spin in the narrower cells, VASP's r²SCAN+rVV10 gave the saddles' heights over their two ends within 0.008 eV of this program's on average (1.0% of their mean size), and 0.04 eV at worst."], "search": "The learned potential PET-MAD relaxed 56 starts, and then 48 changes to the lowest. The starts brought the free molecule down onto the layer or into a hole in it, or took its poses from the clean face, so a lower form may lie behind a barrier. Another learned potential relaxed the lowest again. DFT relaxed 5 of the proposed structures.", "reaction": "Ru(C6H6)(chd)(g) → Ru(C6H6)(chd)*", "its_energy_eV": {"covered": {"rev-vdW-DF2": -2.04, "r²SCAN+rVV10": -2.32, "optB88-vdW": -1.76, "RPBE": 1.35, "range": "3.67 eV, 197% of their mean size (0.56 eV without RPBE)", "signs": "differ, but only by RPBE's"}, "clean": {"rev-vdW-DF2": -1.76, "r²SCAN+rVV10": -2.15, "optB88-vdW": -1.65, "RPBE": 0.2}}, "rise_from_the_clean_face_eV": {"rev-vdW-DF2": -0.28, "r²SCAN+rVV10": -0.17, "optB88-vdW": -0.11, "RPBE": 1.15, "range": "1.43 eV, 335% of their mean size (0.17 eV without RPBE)", "signs": "differ, but only by RPBE's"}, "in_rev-vdW-DF2": {"bonded": "C to 1 Ru (×5)", "bonded_on_the_clean_face": "C to 1 Ru (×3)", "bonds_to_the_slab_Å": {"C18–Ru(s)": [2.3], "C20–Ru(s)": [2.5], "C22–Ru(s)": [2.26], "C24–Ru(s)": [2.48], "C26–Ru(s)": [2.3]}, "own_bonds_Å": {"Ru1–C2": 2.14, "Ru1–C4": 2.14, "C2–C4": 1.43, "Ru1–C6": 2.15, "C4–C6": 1.43, "C6–C8": 1.52, "C8–C11": 1.54, "Ru1–C14": 2.15, "C2–C14": 1.43, "C11–C14": 1.52, "Ru1–C16": 2.12, "Ru1–C18": 2.29, "C16–C18": 1.45, "Ru1–C20": 2.27, "C18–C20": 1.45, "Ru1–C22": 2.3, "C20–C22": 1.46, "Ru1–C24": 2.27, "C22–C24": 1.45, "Ru1–C26": 2.3, "C16–C26": 1.46, "C24–C26": 1.47}, "bader_charge_e": 0.35, "bader_charges_e": {"Ru1": 0.67, "C2": -0.09, "C4": -0.09, "C6": -0.1, "C8": 0.05, "C11": 0.05, "C14": -0.11, "C16": -0.1, "C18": -0.16, "C20": -0.17, "C22": -0.18, "C24": -0.17, "C26": -0.17}, "work_function_eV": {"the_layer_alone": 6.45, "with_it": 5.22}, "wavenumbers_cm-1": "35 40 55 75 93 101 113 129 158 181 198 278 297 358 374 389 423 429 436 510 517 553 564 569 602 777 807 818 825 834 843 860 867 869 885 900 910 913 935 942 949 986 989 994 999 1058 1077 1081 1103 1113 1131 1163 1221 1242 1275 1283 1303 1318 1348 1358 1371 1379 1388 1413 1420 1444 1450 2907 2920 2964 2981 3031 3042 3046 3057 3074 3082 3086 3097 3117 3132", "to_the_nearest_spectators_Å": ["H19–O(l) 2.16", "H23–O(l) 2.23", "H27–O(l) 2.33"], "structure_Å": "Ru1 0.00 0.00 3.95; C2 1.02 -0.35 5.81; H3 2.10 -0.51 5.81; C4 0.47 0.97 5.80; H5 1.12 1.85 5.81; C6 -0.94 1.05 5.58; H7 -1.36 2.04 5.38; C8 -1.88 0.05 6.23; H9 -2.10 0.38 7.26; H10 -2.85 0.07 5.70; C11 -1.30 -1.38 6.22; H12 -1.22 -1.78 7.24; H13 -1.96 -2.06 5.66; C14 0.08 -1.40 5.59; H15 0.50 -2.40 5.38; C16 1.43 0.42 2.45; H17 2.47 0.71 2.65; C18 0.42 1.44 2.23; H19 0.64 2.46 2.54; C20 -0.97 1.03 2.17; H21 -1.74 1.78 2.37; C22 -1.36 -0.38 2.13; H23 -2.36 -0.66 2.45; C24 -0.30 -1.37 2.18; H25 -0.55 -2.41 2.41; C26 1.12 -0.98 2.20; H27 1.83 -1.73 2.54; Ru(s) 0.09 1.46 -0.05; Ru(s) -1.24 -0.88 -0.06; Ru(s) 1.45 -0.87 -0.07; O(l) -0.04 4.51 2.54; O(l) -3.78 -2.38 2.55; O(l) 1.39 -4.02 2.63"}, "run_times": ["a search for a fragment's layers with the learned potential PET-MAD (162 atoms): 6,387 s on 16 vCPUs (Intel Xeon).", "anneals by molecular dynamics, and relaxations with a learned potential, and not DFT (124 atoms): 108 s on one shared H100.", "relaxations with a learned potential, and not DFT, 2 runs (124 to 151 atoms): 2 to 3 s each on one shared H100.", "rev-vdW-DF2 relaxation of a slab in our DFT code, 9 runs (124 to 151 atoms): 232 to 3,724 s each on 16 vCPUs (AMD EPYC, Intel Xeon).", "rev-vdW-DF2 single point on a slab in our DFT code, with a search for lower electronic states, 3 runs (124 atoms): 91 to 3,045 s each on 16 vCPUs (AMD EPYC, Intel Xeon).", "a search for a fragment's poses with the learned potential PET-MAD (127 atoms): 364 s on 16 vCPUs (AMD EPYC).", "a search for a fragment's poses among spectators with the learned potential PET-MAD (151 atoms): 559 s on 16 vCPUs (Intel Xeon).", "r²SCAN+rVV10 single point on a slab in our DFT code, with a search for lower electronic states, 2 runs (124 to 151 atoms): 1,275 to 1,520 s each on 16 vCPUs (Intel Xeon).", "optB88-vdW single point on a slab in our DFT code, with a search for lower electronic states, 2 runs (124 to 151 atoms): 215 to 316 s each on 16 vCPUs (Intel Xeon).", "RPBE single point on a slab in our DFT code, with a search for lower electronic states, 2 runs (124 to 151 atoms): 139 to 228 s each on 16 vCPUs (AMD EPYC, Intel Xeon).", "a run of our DFT code that needed more memory, 2 runs (151 atoms): 696 to 782 s each on 16 vCPUs (Intel Xeon).", "rev-vdW-DF2 single point on a slab in our DFT code, with a search for lower electronic states, 2 runs (151 atoms): 661 to 936 s each on 32 vCPUs (AMD EPYC, Intel Xeon).", "rev-vdW-DF2 force constants of an adsorbate by finite differences in our DFT code, 5 runs (151 atoms): 1,358 to 2,668 s each on 16 vCPUs (AMD EPYC, Intel Xeon)."]}